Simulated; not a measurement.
{"step": "Ru(MeCp)* + O* → Ru* + cyclo[C(CH3)(O)CHCHCHCH]*", "abbreviations": {"MeCp": "methylcyclopentadienyl, C6H7"}, "face": "Ru(0001)", "about": "Part of a network of reactions for the thermal atomic layer deposition of Ru on itself. The slab was cut from the crystal at rev-vdW-DF2's lattice (a = 2.711, c = 4.276 Å), and is 6.4 Å thick, with its lowest 50% of atoms held. In rev-vdW-DF2's tests of this slab with Cl, CO and an adatom, a finer k-mesh than the energies' moved an energy of adsorption by up to 0.01 eV (0.5%), a wider cell (where the site was the same) by 0.01 eV (0.6%), and more held layers by 0.07 eV (3.3%), where the percentages are of those energies' mean size.", "method": "Plane-wave PAW DFT in our DFT code. rev-vdW-DF2 made the structures and vibrations, from starts that learned potentials proposed, and r²SCAN+rVV10, optB88-vdW and RPBE are single points on those structures. optB88-vdW is close kin to rev-vdW-DF2, so their agreement shows little, and RPBE has no dispersion, so it binds large fragments too weakly. A star marks what is adsorbed. Each fragment is alone in its cell on a clean face, where a film that grows is crowded and rough. Energies are electronic, with no zero-point energy unless they say so. The slab is Ru64, with its lowest 32 atoms held, in a cell of 1.02 nm² by 25 Å, with a dipole correction. Its k-mesh is 2×2 shifted for structures and 3×3 shifted for energies, which are extrapolated from a Gaussian smearing of 0.2 eV. Each energy had a search for lower electronic states. rev-vdW-DF2's also tested for a magnet, and the other methods have spin only where it found one. Wavenumbers are with the slab held still, so by the reduced mass the stretch of a bond to one of its atoms is too low, by up to about half where that atom is much the lighter. Reactants and products are each at their lowest found, and apart, from runs that aren't among those timed here. Atoms count as bonded within 1.22 times the sum of their covalent radii plus 0.1 Å, and hollows of different stacking aren't told apart.", "search": "The learned potential PET-MAD began 32 scans, and refined the lowest. Another learned potential climbed from 32 copies of the lowest tops. DFT tried 1 of the lowest paths, and a lower one may exist. Moves between sites and conformers are taken to be faster than the step. One calculator jumped between all these structures, which is the likely cause of any warning on its trajectory's energy.", "known_errors": ["Against 15 barriers of small molecules on Ru, Rh, Ir and NiAl, derived from measurements (three are those of functionals that match molecular beams, one of them RPBE), the mean absolute error was 0.41 eV (46% of the mean size) in rev-vdW-DF2, 0.50 (55%) in r²SCAN+rVV10, 0.35 (39%) in optB88-vdW and 0.16 (18%) in RPBE. On average rev-vdW-DF2 put the 7 from the gas 0.56 eV (77%) too low, the 5 splittings on the surface 0.29 eV (31%) too low and the 3 recombinations 0.28 eV (22%) too high. In rev-vdW-DF2, 29 differences between them of over 0.2 eV (0.87 on average) were 58% off, and 86% had the right sign. So rev-vdW-DF2 missed our pass mark (0.2 eV and 25%, with differences under 50% off and 85% right in sign). RPBE met it. Trends between faces are barely tested. No measured case had a halogen, a precursor or a large ligand, or was on Mo or a silicide.", "In all 26 whole reactions that were checked against tabulated enthalpies (of metal halides, carbonyls and RuO₄), all four methods put the way from the gaseous precursor to the film too far uphill, by a mean 1.6 to 1.9 eV a molecule (47% to 57% of the mean size). Their spread doesn't show this error, and how it's shared among the steps is unknown.", "A random 162 steps were searched again on PET-MAD alone, about three times as hard and from another seed. In rev-vdW-DF2 its top was over 0.1 eV lower (about 14% of a typical barrier) in 24, and that much higher in 11. Only 10 of the lower ones were converged saddles that lead to the products, and those were at most 0.5 eV lower.", "As a test of the program alone, VASP made r²SCAN+rVV10 single points on the same structures for 1099 steps of smaller fragments without spin. Its barriers differed from our DFT code's by a mean 0.004 eV (0.6% of their mean size), and by at most 0.03."], "outcome": "On the lowest proposed path DFT couldn't converge this step's saddle, so the barrier is only an estimate, which may be too high or too low. The top is no stationary point: DFT relaxed it with its reacting coordinates held where PET-MAD's path was highest, and with springs on any other bond within the adsorbate that was about to part. Its distances from the slab were held too, as a first relaxation slid away from that point or was otherwise unsound. ", "reaction_energy_eV": {"rev-vdW-DF2": 1.44, "r²SCAN+rVV10": 1.56, "optB88-vdW": 1.54, "RPBE": 1.94, "range": "0.50 eV, 31% of their mean size (0.12 eV without RPBE)", "signs": "agree"}, "in_rev-vdW-DF2": {"apart": {"Ru(MeCp)*": "Ru to 3 Ru", "O*": "O to 3 Ru", "Ru*": "Ru to 3 Ru", "cyclo[C(CH3)(O)CHCHCHCH]*": "O to 1 Ru; C to 1 Ru (×3); C to 2 Ru"}, "at_the_top": {"bonds_to_the_slab_Å": {"Ru1–Ru(s)": [2.27, 2.3, 2.51], "C7–Ru(s)": [2.24], "C9–Ru(s)": [2.05], "C11–Ru(s)": [2.34, 2.4], "C13–Ru(s)": [2.24], "O15–Ru(s)": [1.99, 1.99, 2.04]}, "own_bonds_Å": {"C2–C6": 1.49, "C6–C7": 1.44, "C7–C9": 1.49, "C9–C11": 1.49, "C6–C13": 1.45, "C11–C13": 1.47}, "bader_charge_e": -1.25, "bader_charges_e": {"Ru1": -0.12, "C2": 0.06, "C6": 0.04, "C7": -0.14, "C9": -0.13, "C11": -0.19, "C13": -0.13, "O15": -0.87}, "work_function_eV": {"clean": 5.3, "with_it": 4.04}, "d_band_centre_of_the_bonded_atoms_when_clean_eV": -1.46, "largest_move_of_a_slab_atom_Å": 0.19, "wavenumbers_cm-1": "48 80 94 105 141 189 228 246 253 305 335 380 397 404 490 583 601 646 731 756 783 836 862 892 910 925 981 984 1006 1148 1183 1217 1246 1280 1349 1392 1417 1428 2914 2930 2992 3003 3035 3039 3085"}}, "run_times": ["a search for a fragment's poses with the learned potential PET-MAD (78 atoms): 419 s on 16 vCPUs (Intel Xeon).", "a search for a step's saddles with the learned potential PET-MAD (79 atoms): 1,596 s on 16 vCPUs (AMD EPYC).", "rev-vdW-DF2 search for a saddle and its ends in our DFT code, with the learned potential PET-MAD choosing the steps (79 atoms): 4,215 s on 16 vCPUs (AMD EPYC).", "rev-vdW-DF2 relaxation of a slab in our DFT code (64 atoms): 29 s on 16 vCPUs (AMD EPYC).", "rev-vdW-DF2 single point on a slab in our DFT code, with a search for lower electronic states, 3 runs (64 to 79 atoms): 18 to 339 s each on 16 vCPUs (AMD EPYC).", "r²SCAN+rVV10 single point on a slab in our DFT code, with a search for lower electronic states, 2 runs (64 to 79 atoms): 115 to 158 s each on 16 vCPUs (AMD EPYC).", "optB88-vdW single point on a slab in our DFT code, with a search for lower electronic states, 2 runs (64 to 79 atoms): 35 to 72 s each on 16 vCPUs (AMD EPYC).", "RPBE single point on a slab in our DFT code, with a search for lower electronic states, 2 runs (64 to 79 atoms): 31 to 45 s each on 16 vCPUs (AMD EPYC).", "searches for saddles and their ends with a learned potential, and not DFT (79 atoms): 8 s on one shared H100.", "rev-vdW-DF2 relaxation of a held top in our DFT code, with the learned potential PET-MAD choosing the steps (79 atoms): 90 s on 16 vCPUs (AMD EPYC).", "rev-vdW-DF2 force constants of an adsorbate by finite differences in our DFT code, 3 runs (79 atoms): 438 to 487 s each on 16 vCPUs (AMD EPYC)."]}